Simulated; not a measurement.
{"material": "amorphous Hf₇₂Sr₁₈Mg₁₀ oxide", "family": "amorphous high-κ oxides", "design": {"base": "Hf", "second": "Sr", "second_percent": 18, "third": "Mg", "third_percent": 10, "fourth": null, "fourth_percent": 0, "nitrogen": 0}, "nominal_atomic_percent": {"Hf": 26.47, "Mg": 3.68, "O": 63.24, "Sr": 6.62}, "method": "One cell of this glass, which learned potentials quenched from the melt and DFT then relaxed. One cell's values scatter about the glass's. Springs kept the hot anions from pairing. So fast a quench leaves more disorder than a real glass has, and the composition may really crystallise or unmix. VASP then calculated the cells in r²SCAN+rVV10 at one k-point, without spin. A cell counts as relaxed if no force is over 0.15 eV/Å. A learned potential proposes how the ions follow a strain or a field, and directions in which it slides are pinned. That can leave one cell's modulus a fifth too high. The moduli are Voigt's averages, an upper bound. Neighbours are counted within 1.32 times the cation's usual distance to its three nearest anions, and their means are over the cations. The mean bond length averages each kind of bond's median. The formation energy is from the elements' crystals and molecules, whose runs had their own cutoff and k-meshes, with no correction. The electrons' responses are plain r²SCAN's. The spectrum is of independent electrons on a finer mesh, with the empty bands raised by HSE06's shift. Tauc's line is fitted where α is 30,000 to 200,000 per cm, and no gap is given where it ends well below the cells' lowest transitions. The index is at 633 nm, from ε∞ in a finite field, with that spectrum's dispersion.", "check_against_measurements": {"summary": "Against measurements on dense films and bulk glasses of oxides and oxynitrides, this method's mean error, and its root-mean-square error in a change, were: density 1% low and 5% (45 cases); Young's modulus 18% low and 21% (29 cases); index 1% high and 3% (34 cases); dielectric constant κ 3% low and 37% (76 cases); Tauc gap 13% low and 23% (31 cases, and 1 with no value). Over amorphous materials of all sorts, they were 1% high and 2% for 50 bond lengths, and 1% high and 13% for 53 coordination numbers. No formation energy or thermal conductivity was compared.", "properties": {"density": {"bar": "met", "least_change_taken_as_resolved": "12%"}, "Young's modulus": {"bar": "missed, with an error in a change of 21% (23% among films), against a bar of 11% and 64% for predicting no change", "least_change_taken_as_resolved": "26%"}, "refractive index": {"bar": "missed, with an error in a change of 4.1% among films, against a bar of 3.5% and 19% for predicting no change", "least_change_taken_as_resolved": "7%"}, "dielectric constant κ": {"bar": "missed, with an error in a change of 37% (45% among films), against a bar of 15% and 90% for predicting no change", "least_change_taken_as_resolved": "57%"}, "Tauc gap": {"bar": "missed, with an error in a change of 23%, against a bar of 9% and 39% for predicting no change", "least_change_taken_as_resolved": "26%"}, "mean bond length": {"bar": "missed, with an error in a change of 2.7% among films, against a bar of 2% and 22% for predicting no change", "least_change_taken_as_resolved": "4%"}, "mean coordination number": {"bar": "missed, with an error in a change of 13% (15% among films), against a bar of 10% and 69% for predicting no change", "least_change_taken_as_resolved": "17%"}}}, "atoms_in_the_cell": {"Hf": 26, "Mg": 3, "O": 62, "Sr": 7}, "density_g_per_cm3": 8.106, "youngs_modulus_gpa": 120.459, "mean_coordination": 6.111, "mean_bond_length_angstrom": 2.19, "formation_energy_ev_per_atom": -3.587, "static_dielectric_constant": 17.355, "refractive_index": 2.003, "tauc_gap_ev": 5.389, "bulk_modulus_gpa": 93.501, "shear_modulus_gpa": 46.861, "electronic_dielectric_constant": 3.897, "hse06_gap_between_levels_at_gamma_ev": 5.007, "failures": [], "structure_from_the_learned_potential": {"cubic_cell_side_angstrom": 10.929, "positions_angstrom": {"Hf": [[8.85, 4.254, 1.929], [7.339, 3.32, 5.164], [1.116, 4.976, 6.466], [0.238, 5.053, 9.853], [10.15, 9.643, 1.977], [4.257, 2.444, 4.028], [5.328, 5.173, 2.49], [1.556, 8.777, 4.274], [10.429, 2.133, 7.27], [6.507, 4.952, 10.264], [10.611, 10.186, 9.799], [9.075, 7.365, 10.789], [7.382, 9.799, 8.368], [2.418, 0.132, 6.54], [9.633, 10.362, 5.103], [1.645, 4.774, 2.208], [4.427, 9.58, 3.255], [4.086, 3.2, 0.236], [1.694, 2.01, 9.869], [0.071, 2.665, 4.048], [8.683, 5.069, 7.566], [2.137, 1.026, 1.967], [2.501, 7.965, 8.431], [3.63, 6.44, 5.083], [10.499, 6.378, 4.082], [5.892, 6.828, 7.294]], "Mg": [[5.684, 0.235, 5.85], [10.28, 1.803, 0.929], [1.616, 7.63, 0.827]], "O": [[8.713, 8.286, 1.637], [4.8, 2.943, 2.117], [1.436, 6.146, 8.264], [6.403, 0.442, 7.623], [8.883, 3.278, 3.878], [5.564, 6.777, 5.291], [10.91, 8.569, 0.275], [5.684, 3.0, 9.987], [2.133, 3.013, 1.082], [8.477, 9.651, 6.462], [10.305, 8.474, 4.194], [0.171, 1.08, 2.686], [6.209, 1.751, 4.761], [6.991, 4.765, 1.374], [7.236, 6.828, 10.42], [9.728, 0.652, 8.54], [3.368, 5.167, 3.24], [3.85, 1.472, 5.956], [6.95, 10.622, 10.134], [9.058, 8.932, 9.33], [0.842, 9.123, 8.561], [5.338, 5.592, 8.752], [5.603, 7.091, 2.526], [5.083, 9.796, 1.414], [1.561, 5.65, 0.352], [2.946, 3.456, 9.411], [0.912, 6.801, 2.601], [3.254, 9.911, 7.817], [0.741, 4.716, 4.23], [4.605, 5.172, 0.526], [3.023, 10.003, 4.92], [8.644, 3.014, 6.843], [10.016, 1.337, 5.41], [6.823, 4.668, 6.632], [9.751, 5.51, 0.504], [10.77, 4.09, 7.951], [9.468, 10.858, 0.589], [5.662, 4.126, 4.244], [0.017, 3.011, 10.25], [1.47, 7.025, 5.459], [3.283, 7.897, 3.631], [5.864, 8.558, 8.399], [2.993, 8.137, 10.309], [3.854, 0.648, 3.025], [3.083, 4.728, 6.053], [9.819, 6.312, 9.047], [1.415, 9.724, 2.451], [2.181, 2.474, 3.569], [3.769, 7.263, 7.007], [0.865, 2.949, 5.968], [1.387, 1.264, 8.03], [8.799, 5.878, 3.331], [0.666, 10.074, 5.759], [7.894, 6.939, 7.284], [3.371, 1.203, 0.069], [8.467, 2.503, 1.028], [8.774, 10.424, 3.332], [0.939, 0.498, 0.106], [5.924, 9.823, 4.409], [10.087, 5.776, 6.048], [8.07, 4.276, 9.29], [10.827, 3.651, 2.167]], "Sr": [[4.582, 10.525, 9.78], [7.796, 1.899, 9.486], [7.138, 0.365, 1.651], [7.392, 7.906, 3.863], [4.566, 3.505, 7.613], [5.22, 7.752, 0.249], [10.167, 7.941, 7.255]]}}, "structure_relaxed_by_dft": {"cubic_cell_side_angstrom": 10.898, "positions_angstrom": {"Hf": [[8.831, 4.242, 1.914], [7.314, 3.328, 5.155], [1.131, 4.95, 6.44], [0.264, 5.034, 9.818], [10.136, 9.658, 1.957], [4.221, 2.479, 4.03], [5.322, 5.167, 2.474], [1.545, 8.73, 4.262], [10.395, 2.13, 7.25], [6.493, 4.936, 10.234], [10.59, 10.163, 9.763], [9.068, 7.349, 10.766], [7.357, 9.751, 8.344], [2.397, 0.123, 6.516], [9.592, 10.328, 5.088], [1.627, 4.742, 2.217], [4.404, 9.556, 3.254], [4.067, 3.212, 0.238], [1.689, 2.003, 9.847], [0.049, 2.635, 4.034], [8.673, 5.07, 7.552], [2.14, 1.017, 1.96], [2.517, 7.938, 8.41], [3.636, 6.414, 5.05], [10.456, 6.358, 4.081], [5.877, 6.794, 7.265]], "Mg": [[5.644, 0.247, 5.846], [10.244, 1.809, 0.927], [1.625, 7.612, 0.842]], "O": [[8.697, 8.281, 1.635], [4.79, 2.936, 2.112], [1.451, 6.12, 8.235], [6.366, 0.449, 7.624], [8.852, 3.257, 3.859], [5.567, 6.767, 5.255], [10.892, 8.556, 0.276], [5.66, 2.979, 9.958], [2.12, 3.007, 1.063], [8.432, 9.625, 6.451], [10.268, 8.442, 4.204], [0.153, 1.041, 2.676], [6.175, 1.769, 4.769], [6.972, 4.748, 1.37], [7.231, 6.804, 10.399], [9.695, 0.64, 8.505], [3.361, 5.133, 3.224], [3.816, 1.472, 5.939], [6.933, 10.567, 10.121], [9.04, 8.906, 9.301], [0.857, 9.085, 8.534], [5.315, 5.573, 8.734], [5.594, 7.09, 2.511], [5.028, 9.792, 1.402], [1.564, 5.633, 0.36], [2.918, 3.466, 9.372], [0.915, 6.781, 2.613], [3.262, 9.87, 7.78], [0.715, 4.685, 4.21], [4.597, 5.172, 0.519], [3.018, 9.953, 4.907], [8.616, 3.023, 6.817], [9.965, 1.331, 5.4], [6.794, 4.685, 6.626], [9.739, 5.493, 0.506], [10.747, 4.074, 7.923], [9.435, 10.847, 0.558], [5.64, 4.138, 4.241], [0.003, 2.995, 10.216], [1.476, 6.972, 5.439], [3.276, 7.86, 3.61], [5.829, 8.52, 8.384], [2.99, 8.116, 10.29], [3.837, 0.659, 3.049], [3.095, 4.679, 6.008], [9.814, 6.299, 9.018], [1.425, 9.69, 2.443], [2.154, 2.486, 3.528], [3.765, 7.223, 6.967], [0.869, 2.921, 5.944], [1.372, 1.24, 8.01], [8.758, 5.845, 3.324], [0.659, 10.045, 5.739], [7.878, 6.943, 7.277], [3.363, 1.208, 0.077], [8.422, 2.49, 1.025], [8.744, 10.399, 3.317], [0.941, 0.488, 0.115], [5.916, 9.821, 4.39], [10.064, 5.758, 6.04], [8.062, 4.261, 9.271], [10.79, 3.601, 2.147]], "Sr": [[4.576, 10.507, 9.753], [7.774, 1.882, 9.468], [7.091, 0.38, 1.659], [7.382, 7.905, 3.841], [4.567, 3.48, 7.595], [5.223, 7.753, 0.237], [10.152, 7.925, 7.231]]}}, "run_times": ["melt and quench on the learned potential PET-MAD-S 1.6 (with VASP's single points, to correct its pressure), 6 runs (98 to 103 atoms): 6,300 to 7,279 s each on 4 vCPUs (AMD EPYC, Intel Xeon).", "r²SCAN+rVV10 relaxation in VASP, 6 runs (98 to 103 atoms): 279 to 2,348 s each on 16 vCPUs (AMD EPYC, Intel Xeon).", "r²SCAN response to a field in VASP, 4 runs (98 to 103 atoms): 1,001 to 2,096 s each on 16 vCPUs (AMD EPYC, Intel Xeon).", "r²SCAN+rVV10 force constants in VASP, 4 runs (98 to 103 atoms): 573 to 1,293 s each on 16 vCPUs (AMD EPYC, Intel Xeon).", "r²SCAN+rVV10 elastic constants in VASP, 6 runs (98 to 103 atoms): 918 to 2,451 s each on 16 vCPUs (AMD EPYC, Intel Xeon).", "HSE06 levels in VASP, 4 runs (98 to 103 atoms): 235 to 294 s each on 16 vCPUs (AMD EPYC, Intel Xeon).", "r²SCAN optical spectrum in VASP, 4 runs (98 to 103 atoms): 636 to 1,238 s each on 16 vCPUs (AMD EPYC, Intel Xeon)."]}